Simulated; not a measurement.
{"material": "amorphous SiO₂/largely crystalline HfO₂ with an oxide layer of 75% Ge and 25% Ba", "family": "dipole layers between amorphous silica and largely crystalline hafnia", "design": {"dopant": "Ba", "codopant": "Ge", "share": 75}, "added_cations_1e14_per_cm2": {"Ba": 1.81, "Ge": 5.44}, "method": "Learned potentials made this structure. NEP89 quenched the two films, and PET-MAD relaxed them, and then, with every mass set to 25 u, melted the middle of the stack at 5000 K, held it at 3200 K for 4.5 ps, cooled it to 1400 K in 9 ps and then to 100 K, and relaxed it. r²SCAN at 500 eV (PAW, Γ point, dipole correction) then relaxed it for up to 12 steps, towards 0.12 eV/Å. Atoms tagged 0 stayed where the potentials put them, and those tagged 2 moved as one body. The undoped stacks' and crystalline oxides' values were calculated beforehand in the DFT code, with the same PAW files. A threshold shift is the vacuum step of a blank, which is the same stack with a layer of HfO₂, less this stack's.", "check_against_measurements": "This method missed its check: for six elements, differences between mean shifts were 0.32 V off, where 0.25 was allowed and predicting no change gives 0.44. That supports a large change's direction, and not its size. The other quantities are unchecked. No measured shift was compared for Ba. No measured shift was compared for Ge.", "limits": "There is no silicon channel, gate metal or fixed charge, and the layer was put at the interface by hand. The potentials have no explicit long-range electrostatics. PET-MAD's energies favour large dipoles more than r²SCAN's do, so it probably exaggerates differences between layers. The slab's free faces can set its gap. The melt's height is fixed by an assumed volume for each oxide, which the added thickness mostly repeats.", "note": "This is one small glass. Its step scatters from glass to glass by 0.6 to 1.2 V, depending on the layer, so only the mean of many is a prediction. A state's shares are as the DFT code divides it among the atoms, and another division would give other shares.", "zero_of_the_shifts": "The blank only adds HfO₂ to HfO₂, which should shift nothing, yet its vacuum step lies 0.26 ± 0.05 V from that of the stack with no layer, for an unknown cause. So the zero of these shifts is unsure by about that much, and those from the blank were mostly more negative than the measured ones.", "threshold_shift_of_all_cells_V": {"mean": -0.513, "standard_error": 0.077, "cells": 126, "mean_from_the_stack_with_no_layer": -0.243}, "r2SCAN": {"vacuum_step_hafnia_less_silica_eV": -1.364, "slab_gap_eV": 4.36, "highest_filled_state_shares": {"O": 0.95, "Si": 0.0, "Hf": 0.03, "Ge": 0.01, "Ba": 0.01}, "lowest_empty_state_shares": {"O": 0.39, "Si": 0.0, "Hf": 0.6, "Ge": 0.0, "Ba": 0.0}, "threshold_shift_V": 0.448, "largest_force_left_eV_per_angstrom": 0.392, "dopants": {"Ba": {"effective_coordination_number": 5.74, "oxygen_bond_angstrom": 2.739, "share_of_its_oxygens_on_Si": 0.09, "share_of_its_oxygens_on_Hf": 0.82}, "Ge": {"effective_coordination_number": 4.26, "oxygen_bond_angstrom": 1.782, "share_of_its_oxygens_on_Si": 0.09, "share_of_its_oxygens_on_Hf": 0.77}}, "Si_O_Si_bridges": 46, "oxygens_on_one_Si": 4, "O_O_bonds": 0}, "structure_from_the_learned_potentials": {"cell_angstrom": [10.5, 10.5, 30.0], "elements": "O O O O O O O O O O Si O O Si O Si O Si Si Si O O Si O Si Si O O O O O O O O O Si Si Si Si O O O O Si Si Si Si O O O O O O Si O Si Si Si O Si Si O O O Si O O O O O O O O O Hf O O Hf O O O O Hf Hf O Hf Hf O O O O O O O Hf Hf Hf O O O Hf O O O O Hf O O O O O Hf Hf O O O O Hf O O O Hf Hf O O Hf Hf O O O Hf O Hf O O Hf Hf O Hf O Hf O O O O O O Ge O Ge Ge Ge Ba O O Ge O O O Ba O O O O O Ge", "tags": "1111110101100110011011001100011111101000000011001010110101000101010000002122121222221111211211111221122111122212122222112121221122222111112122111111111111111111111111", "positions_angstrom": [[2.075, 4.952, 12.23], [4.071, 6.668, 12.93], [9.414, 10.112, 11.055], [1.459, 0.338, 10.035], [10.111, 5.022, 11.436], [2.897, 2.642, 20.965], [4.453, 9.65, 7.074], [1.202, 0.998, 14.082], [8.537, 1.467, 6.626], [8.43, 6.958, 11.152], [3.617, 5.361, 12.03], [7.376, 3.233, 5.312], [0.946, 4.693, 7.314], [3.893, 2.594, 12.67], [5.61, 10.468, 10.753], [6.876, 3.673, 9.236], [5.668, 2.308, 6.838], [5.612, 0.083, 12.348], [1.674, 1.901, 10.49], [7.638, 4.477, 6.354], [7.652, 4.608, 10.306], [6.948, 2.116, 9.769], [7.037, 1.801, 6.098], [3.736, 7.984, 9.133], [0.213, 1.818, 13.128], [10.428, 10.288, 9.806], [4.227, 7.091, 6.726], [0.634, 2.072, 6.906], [2.06, 8.692, 7.208], [8.976, 8.692, 13.163], [4.528, 4.059, 12.331], [3.833, 5.756, 10.473], [7.159, 10.405, 12.748], [0.436, 2.023, 11.527], [0.49, 5.855, 14.028], [10.15, 5.696, 7.338], [8.14, 7.325, 12.723], [1.544, 3.213, 7.644], [5.978, 0.838, 9.485], [6.539, 0.26, 5.721], [0.088, 8.867, 9.04], [5.784, 6.479, 8.703], [7.687, 3.846, 7.852], [4.573, 2.698, 7.963], [5.17, 7.811, 12.562], [4.72, 6.93, 9.82], [0.469, 8.68, 7.458], [9.09, 5.178, 6.213], [5.515, 7.672, 10.993], [5.279, 3.87, 8.878], [4.717, 9.337, 12.906], [10.352, 9.984, 6.682], [3.022, 2.139, 11.353], [8.742, 10.194, 12.521], [9.738, 0.863, 8.813], [0.555, 4.809, 12.77], [5.798, 6.813, 7.096], [8.971, 5.588, 10.397], [4.536, 1.378, 8.919], [9.944, 0.983, 7.212], [3.575, 8.362, 7.544], [6.62, 7.638, 13.234], [6.461, 5.6, 6.267], [3.14, 2.732, 14.062], [6.073, 9.755, 6.937], [5.076, 1.496, 12.86], [9.519, 5.755, 8.831], [6.605, 8.215, 6.785], [3.15, 3.108, 7.303], [6.627, 10.364, 8.353], [1.504, 2.949, 9.231], [10.481, 7.232, 6.941], [4.675, 1.357, 22.87], [9.9, 5.288, 20.993], [1.173, 8.078, 24.26], [1.17, 9.332, 22.677], [0.899, 7.666, 19.252], [6.421, 5.494, 23.159], [0.222, 3.4, 13.544], [1.175, 6.607, 22.872], [6.421, 4.119, 24.63], [8.169, 9.334, 22.677], [9.922, 5.496, 23.16], [4.674, 2.827, 24.261], [4.311, 4.758, 18.832], [1.103, 3.684, 20.593], [10.132, 1.038, 18.462], [8.115, 5.146, 19.09], [8.172, 6.61, 22.87], [6.358, 7.198, 17.578], [2.994, 0.03, 20.99], [1.176, 4.081, 22.68], [6.592, 8.086, 20.884], [6.311, 0.005, 21.012], [2.844, 6.478, 19.511], [1.294, 9.22, 20.504], [2.167, 1.972, 15.613], [2.924, 1.679, 24.687], [2.922, 4.12, 24.638], [10.186, 5.036, 17.452], [8.188, 3.86, 20.616], [9.918, 1.681, 24.687], [2.924, 6.931, 24.688], [6.351, 5.186, 21.023], [9.786, 2.694, 20.44], [6.729, 6.631, 19.517], [9.571, 7.224, 16.039], [6.422, 9.371, 24.635], [8.173, 1.362, 22.861], [4.672, 6.609, 22.868], [2.865, 8.003, 20.887], [9.92, 0.244, 23.16], [4.628, 3.695, 20.558], [6.421, 6.928, 24.686], [9.922, 6.93, 24.686], [4.678, 9.334, 22.675], [4.67, 4.082, 22.679], [2.922, 0.245, 23.16], [4.379, 9.683, 18.715], [0.328, 2.312, 16.614], [1.171, 1.357, 22.877], [4.733, 8.987, 20.586], [4.674, 8.078, 24.259], [1.6, 10.435, 18.935], [2.923, 9.372, 24.628], [8.172, 2.828, 24.256], [6.558, 1.751, 18.391], [6.548, 2.766, 20.19], [8.172, 4.086, 22.674], [6.427, 1.678, 24.684], [8.172, 8.079, 24.261], [9.921, 4.122, 24.631], [6.425, 0.242, 23.159], [3.087, 5.164, 21.091], [1.369, 2.274, 19.095], [9.978, 6.155, 19.083], [8.037, 9.502, 20.508], [9.324, 0.976, 13.303], [1.172, 2.83, 24.264], [4.692, 8.62, 15.994], [2.923, 5.492, 23.164], [9.917, 9.372, 24.632], [8.567, 7.762, 19.383], [4.417, 1.896, 19.127], [9.977, 10.19, 20.876], [8.451, 6.056, 13.628], [8.095, 0.334, 18.968], [4.484, 10.077, 17.02], [8.596, 2.494, 17.866], [9.57, 3.554, 16.821], [4.74, 7.076, 16.892], [4.556, 4.141, 17.15], [1.303, 8.579, 16.31], [10.03, 10.17, 17.156], [3.148, 3.27, 16.734], [2.798, 1.297, 19.647], [3.113, 7.09, 17.563], [5.983, 0.451, 16.92], [4.767, 5.528, 16.07], [7.854, 9.08, 16.237], [3.053, 0.325, 16.342], [6.059, 3.285, 17.26], [1.309, 5.125, 19.278], [4.77, 7.147, 19.645], [8.844, 4.232, 15.393], [9.493, 5.845, 15.014]]}, "structure_after_r2SCAN": {"cell_angstrom": [10.5, 10.5, 30.0], "elements": "O O O O O O O O O O Si O O Si O Si O Si Si Si O O Si O Si Si O O O O O O O O O Si Si Si Si O O O O Si Si Si Si O O O O O O Si O Si Si Si O Si Si O O O Si O O O O O O O O O Hf O O Hf O O O O Hf Hf O Hf Hf O O O O O O O Hf Hf Hf O O O Hf O O O O Hf O O O O O Hf Hf O O O O Hf O O O Hf Hf O O Hf Hf O O O Hf O Hf O O Hf Hf O Hf O Hf O O O O O O Ge O Ge Ge Ge Ba O O Ge O O O Ba O O O O O Ge", "tags": "1111110101100110011011001100011111101000000011001010110101000101010000002122121222221111211211111221122111122212122222112121221122222111112122111111111111111111111111", "positions_angstrom": [[2.141, 4.936, 12.243], [4.146, 6.639, 12.936], [9.489, 10.12, 11.07], [1.498, 0.326, 9.981], [10.172, 4.926, 11.436], [3.23, 2.524, 20.545], [4.453, 9.65, 7.074], [1.368, 0.854, 13.874], [8.537, 1.467, 6.626], [8.548, 6.856, 11.302], [3.678, 5.343, 12.016], [7.376, 3.233, 5.312], [0.946, 4.693, 7.314], [3.948, 2.584, 12.576], [5.625, 10.453, 10.743], [6.876, 3.673, 9.236], [5.668, 2.308, 6.838], [5.657, 0.065, 12.336], [1.711, 1.882, 10.452], [7.638, 4.477, 6.354], [7.677, 4.596, 10.308], [6.949, 2.116, 9.765], [7.037, 1.801, 6.098], [3.736, 7.984, 9.133], [0.313, 1.75, 13.073], [10.456, 10.294, 9.79], [4.227, 7.091, 6.726], [0.634, 2.072, 6.906], [2.06, 8.692, 7.208], [9.063, 8.728, 13.193], [4.608, 4.036, 12.233], [3.834, 5.774, 10.465], [7.216, 10.404, 12.701], [0.468, 2.005, 11.475], [0.547, 5.777, 14.036], [10.15, 5.696, 7.338], [8.259, 7.304, 12.853], [1.544, 3.213, 7.644], [5.978, 0.838, 9.485], [6.539, 0.26, 5.721], [0.088, 8.867, 9.04], [5.784, 6.479, 8.703], [7.687, 3.846, 7.852], [4.573, 2.698, 7.963], [5.249, 7.787, 12.561], [4.728, 6.94, 9.82], [0.469, 8.68, 7.458], [9.09, 5.178, 6.213], [5.546, 7.665, 10.983], [5.279, 3.87, 8.878], [4.783, 9.311, 12.903], [10.352, 9.984, 6.682], [3.08, 2.114, 11.27], [8.801, 10.209, 12.521], [9.738, 0.863, 8.813], [0.628, 4.741, 12.769], [5.798, 6.813, 7.096], [9.023, 5.533, 10.425], [4.536, 1.378, 8.919], [9.944, 0.983, 7.212], [3.575, 8.362, 7.544], [6.701, 7.593, 13.202], [6.461, 5.6, 6.267], [3.12, 2.776, 13.912], [6.073, 9.755, 6.937], [5.107, 1.478, 12.838], [9.519, 5.755, 8.831], [6.605, 8.215, 6.785], [3.15, 3.108, 7.303], [6.627, 10.364, 8.353], [1.504, 2.949, 9.231], [10.481, 7.232, 6.941], [5.042, 1.234, 22.398], [10.261, 5.173, 20.49], [1.539, 7.955, 23.788], [1.537, 9.209, 22.205], [1.269, 7.534, 18.797], [6.788, 5.37, 22.687], [0.321, 3.32, 13.531], [1.542, 6.483, 22.4], [6.788, 3.996, 24.158], [8.535, 9.211, 22.205], [10.289, 5.372, 22.688], [5.041, 2.703, 23.789], [4.673, 4.585, 18.413], [1.446, 3.622, 20.135], [10.467, 0.775, 18.183], [8.534, 5.023, 18.545], [8.538, 6.486, 22.398], [6.69, 6.959, 17.127], [3.354, -0.111, 20.556], [1.542, 3.958, 22.208], [6.925, 7.924, 20.458], [6.665, -0.127, 20.499], [3.179, 6.332, 19.045], [1.67, 9.061, 20.041], [2.368, 1.789, 15.431], [3.291, 1.556, 24.215], [3.288, 3.997, 24.166], [10.623, 4.738, 16.759], [8.601, 3.723, 20.095], [10.284, 1.557, 24.215], [3.291, 6.807, 24.216], [6.75, 5.051, 20.547], [10.184, 2.555, 20.18], [7.092, 6.467, 19.074], [9.9, 6.978, 16.36], [6.788, 9.247, 24.163], [8.539, 1.239, 22.389], [5.039, 6.486, 22.396], [3.228, 7.854, 20.438], [10.286, 0.121, 22.688], [4.996, 3.534, 20.132], [6.788, 6.805, 24.214], [10.289, 6.807, 24.214], [5.045, 9.21, 22.203], [5.036, 3.958, 22.207], [3.288, 0.121, 22.688], [4.762, 9.51, 18.276], [0.47, 2.025, 16.303], [1.538, 1.234, 22.405], [5.084, 8.812, 20.132], [5.04, 7.955, 23.787], [2.017, 10.299, 18.51], [3.289, 9.248, 24.156], [8.539, 2.705, 23.784], [6.797, 1.456, 18.137], [6.897, 2.623, 19.848], [8.539, 3.963, 22.202], [6.794, 1.554, 24.212], [8.538, 7.956, 23.789], [10.287, 3.999, 24.159], [6.791, 0.118, 22.687], [3.385, 5.023, 20.615], [1.67, 2.127, 18.696], [10.336, 6.079, 18.386], [8.384, 9.301, 20.063], [9.392, 0.976, 13.322], [1.539, 2.707, 23.792], [5.022, 8.404, 15.569], [3.29, 5.369, 22.692], [10.284, 9.248, 24.16], [8.9, 7.615, 18.964], [4.761, 1.711, 18.78], [10.342, 10.082, 20.281], [8.56, 6.304, 14.04], [8.367, 0.047, 18.459], [4.803, 9.873, 16.572], [8.906, 2.363, 17.813], [9.705, 3.25, 16.514], [5.08, 6.833, 16.431], [4.927, 3.882, 16.768], [1.656, 8.382, 15.76], [10.458, 9.941, 16.845], [3.487, 2.971, 16.514], [3.114, 1.179, 19.262], [3.446, 6.898, 17.086], [6.274, 0.283, 16.494], [5.09, 5.251, 15.655], [8.199, 8.945, 16.075], [3.341, 0.091, 15.925], [6.404, 3.003, 16.955], [1.609, 5.0, 18.712], [5.12, 6.981, 19.188], [8.781, 4.044, 15.27], [9.707, 5.619, 15.227]]}, "run_times": ["melt and quench of 2 cells with the learned potential PET-MAD, 64 runs (166 atoms): 2,185 to 6,612 s each on 4 vCPUs (AMD EPYC, Intel Xeon).", "r²SCAN relaxation, 128 runs (166 atoms): 106 to 1,053 s each on 16 vCPUs (AMD EPYC, Intel Xeon).", "HSE06 single point, 4 runs (166 atoms): 388 to 528 s each on 16 vCPUs (AMD EPYC)."]}